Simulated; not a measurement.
{"formula": "SrMgSbF", "space_group": "P4/nmm", "property": "point defect", "of": {"defect": "Nd on Sr's site"}, "method": {"name": "r²SCAN supercell at one k-point, searched from several starting structures in PBEsol, corrected for its size, and set against HSE06's band edges, with the 4f electrons of Nd held in the core, as many as Nd³⁺ has", "program": "VASP 6.6.1, with our DFT code for the band edges and the permittivity, and pydefect 0.10.1 for the correction", "known_error": "This sort of defect wasn't checked systematically, but donors' levels deeper than 0.1 eV were 0.4 eV from measured ones on average, and anion vacancies' 0.6 eV; any level at which the 4f shell of Nd gains or loses an electron is missing, and so is any charge that needs one; formation energies were 0.5 eV off for Schottky and Frenkel pairs, nearly all in halides, and a like calculation of neutral oxygen vacancies was 0.8 eV off."}, "notes": ["Charges from +1 to −1 were calculated, in a supercell of 48 atoms whose images lie 10.0 Å apart. There, at one mean-value k-point, away from Γ, VASP relaxed eight defect structures with PBEsol, and then, with r²SCAN, the best at each charge that the defect held. A relaxation stops, often at its first step in the second functional, once it is predicted to gain under 4 meV more in the first or 8 meV in the second, and that gain is counted. One that runs out of steps may have up to 50 meV left. The size correction (after Kumagai and Oba) uses a static permittivity of 14.8 to 15.7 by axis.", "Only the nearest neighbours are listed, so longer bonds may be left out.", "The remaining notes are on the crystal's structure and ground state.", "The gap in r²SCAN is typically 20 to 30% too narrow, by our tests.", "With spin–orbit coupling a gap in r²SCAN is usually too narrow, so it needn't be nearer the real one than the gap without."], "caution": "Some of these results are doubtful; see the notes after them.", "values": {"host_band_gap_eV": 1.69, "stable_charges": [1, 0], "further_charges_may_be_stable": true, "transition_levels": [{"charges": "+1/0", "above_valence_band_eV": 1.38, "below_conduction_band_eV": 0.31, "kind": "electron localised at the defect"}], "formation_energy_with_fermi_level_at_valence_band_top_eV": {"+1": -0.4, "0": 0.97}, "formation_energy_with_fermi_level_in_mid_gap_eV": 0.44, "growth_for_these_energies": {"favours_the_defect": "most", "chemical_potentials_from_elements_at_0_K_eV": {"Nd": -1.15, "Sr": -1.22}, "in_equilibrium_with": ["the phases into which the crystal would decompose, in its place", "elemental Mg", "solid SrF₂ from the Materials Project", "solid SrMg₂Sb₂ from the Materials Project", "solid MgF₂ from the Materials Project", "solid NdSb from the Materials Project"]}, "unpaired_electrons_outside_4f_shells": {"+1": 0, "0": 1}, "capture_of_a_carrier": {"charge_before": 0, "captures": "hole", "zero_phonon_line_eV": 1.38, "relaxation_energy_eV": 0.34, "mean_phonon_energy_meV": 27, "huang_rhys_factor": 12.4, "classical_barrier_to_nonradiative_capture_eV": 0.8, "emission_peak_if_radiative_eV": 1.04, "emission_width_at_300_K_eV": 0.32}}, "structure": {"origin_choice": 2, "cell": {"a": 4.467, "c": 9.442}, "sites": [["Sr", "2c", 0.25, 0.25, 0.3725], ["Mg", "2a", 0.75, 0.25, 0], ["Sb", "2c", 0.25, 0.25, 0.8121], ["F", "2b", 0.75, 0.25, 0.5]], "relaxed_in": "r²SCAN", "starting_structure": "a calculated one from the Alexandria database"}, "ground_state": {"method": "r²SCAN", "program": "our DFT code", "energy_above_hull_meV_per_atom": 24, "magnetic_order": "none"}, "notes_on_the_results": {"notes": ["Aligned by the mean electrostatic potential, HSE06's valence-band top lies 0.20 eV below r²SCAN's, and its conduction-band bottom 0.03 eV below r²SCAN's, whose gap is 1.52 eV with the supercell's settings. These values leave out spin–orbit coupling, which narrows the ground state's gap by 0.17 eV. Unless it is said below, a deep level stays put while those edges move, so its depth changes by that edge's shift.", "At the level (+1/0) the electron is localised on a single Nd (one with 4 F and 5 Sb neighbours). Its energy is taken from the orbital that it fills, in the distorted cell with that orbital empty, since r²SCAN would spread it out, and moves with the conduction-band bottom from r²SCAN to HSE06. It isn't known whether the defect can turn negative, since no starting structure put a second electron into the first one's distortion.", "At a charge of +1, it has 4 F at 2.40 Å, where Sr had 4 F at 2.54 Å. At a charge of 0 the defect has the localised electron. 66% of its orbital is on one Nd. The Nd's 4 bonds to F, of 2.40 Å, lengthen by 0.11 Å, and its 5 bonds to Sb, of 3.50 to 4.21 Å, change by between −0.01 and +0.14 Å.", "These energies put the crystal 24 meV per atom above its competing phases of other formulas, which is within the functional's error, so it is taken as level with them, which narrows the chemical potentials' range or fixes them.", "At a charge of 0 the defect can capture a hole from the valence-band top, which frees 1.38 eV. The atoms then move, by 2.6 amu^½ Å in mass-weighted distance, and give 0.34 eV to phonons, so the emission peaks at 1.04 eV. Of that relaxation, 0.16 eV is the correction for the cell's size, mostly for the ions' polarisation beyond it. The motion and its forces are only those within the cell. By the forces that set off that motion, the phonons' mean energy is 27 meV, and so the Huang–Rhys factor is 12. That makes the band 0.23 eV wide at half its height in the cold, and 0.32 eV at 300 K. The two states' parabolas cross 0.80 eV up, which is the classical barrier to capture without light. Any error in HSE06's gap passes into these energies. Stiff modes rule the phonons' mean energy, so the Huang–Rhys factor is a lower bound. This isn't the light of a transition within Nd's own d or f shells, which wasn't calculated. In our tests in GaN, this method's emission peaks were 0.15 to 0.9 eV too low.", "The 4f electrons of Nd are held in the core, so any band edge, level or trapping that they would bring is left out. At a charge of −1 the extra electrons spread widely from each of the search's usual starting structures that settled in PBEsol, whose conduction band lies too low. So three distorted starting structures were relaxed again at a k-point where that band lies 0.31 eV higher. None gave a settled structure with those electrons localised in the gap. A DX centre isn't ruled out.", "F₂ is taken as no richer than at 1000 K and 1 bar, and all else is at 0 K. With the Fermi level less than 0.40 eV above the valence-band top its energy is below zero, so it would form until it had pushed the Fermi level back."]}, "run_times": {"this_property": ["Our DFT code, HSE06 single point with band energies (8 atoms, 75 k-points, bands at 3 k-points): 37 s on 16 vCPUs (AMD EPYC).", "Our DFT code, r²SCAN single point with band energies (8 atoms, 147 k-points, bands at 4 k-points): 7 s on 4 vCPUs (AMD EPYC).", "Our DFT code, r²SCAN DFPT Γ-point phonons, permittivity and Born charges with their ground state (8 atoms, 72 k-points, 200-point k-mesh for the density and further k-points of its own for the field's response): 53 s on 16 vCPUs (AMD EPYC).", "pydefect, finite-size charge corrections, 14 runs: 2 to 4 s each on 4 vCPUs (AMD EPYC), summing to 45 s.", "Its runs, timed or not, include those on the perfect crystal, and any on an element, but not those behind its hull of competing phases."]}}